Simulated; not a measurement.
{"formula": "KIO4", "space_group": "I4_1/a", "property": "effective masses", "method": {"name": "r²SCAN without spin–orbit coupling or phonons, as the bare bands' conductivity masses, averaged over each edge's carriers at 300 K", "program": "The DFT code and BoltzTraP2 26.3.1", "known_error": "We have no test on bands as narrow as its holes', whose masses depend strongly on the functional, and whose real carriers often hop as small polarons, while in our tests the electrons' masses of 12 semiconductors were 8% off HSE06's."}, "notes": ["A carrier's mass is the harmonic mean over directions.", "The distance to the next band is the least at one k-point, among the states within 0.1 eV of the edge.", "Coordinates of k are in the reciprocal axes of the conventional cell.", "The remaining notes are on the crystal's structure and ground state.", "The gap in r²SCAN is typically 20 to 30% too narrow, by our tests."], "structure": {"origin_choice": 2, "cell": {"a": 5.746, "c": 12.481}, "sites": [["K", "4a", 0, 0.25, 0.125], ["I", "4b", 0, 0.25, 0.625], ["O", "16f", 0.1334, 0.0314, 0.7046]], "relaxed_in": "r²SCAN", "starting_structure": "a calculated one from the Materials Project"}, "values": {"electron_mass_mₑ": 0.77, "electron_masses_by_direction_mₑ": {"in the ab plane": 0.79, "along c": 0.74}, "electron_density_of_states_mass_mₑ": 0.74, "effective_density_of_conduction_states_at_300_K_per_cm3": 1.6e+19, "conduction_bottom_at": "Γ", "distance_to_the_next_conduction_band_eV": 1.25, "hole_mass_mₑ": 14, "hole_masses_by_direction_mₑ": {"in the ab plane": 13, "along c": 17}, "hole_density_of_states_mass_mₑ": 24, "effective_density_of_valence_states_at_300_K_per_cm3": 2.9e+21, "valence_top_at": "near k = (0.14, 0.19, 0.07)", "distance_to_the_next_valence_band_eV": 0.0}, "ground_state": {"method": "r²SCAN", "program": "dft", "energy_above_hull_meV_per_atom": 78, "magnetic_order": "none"}, "run_times": {"this_property": ["r²SCAN single point with band energies, 2 runs (12 atoms, 4×4×4 k-mesh): 6 s (bands at 1 k-point) and 12 s (bands at 39 k-points) on 4 vCPUs (AMD EPYC).", "r²SCAN single point with band energies, 4 runs (12 atoms, 4×4×4 k-mesh): from 8 s (bands at 109 k-points) to 45 s (bands at 320 k-points) on 16 vCPUs, summing to 76 s.", "BoltzTraP2, band interpolation and Boltzmann transport (12 atoms, 8 bands, 384 irreducible k-points): 7 s on 4 vCPUs (Intel Xeon).", "Together these used 22 vCPU-minutes."]}}